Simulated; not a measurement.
{"formula": "YMgPt6", "space_group": "P4/mmm", "property": "orbital make-up of the electronic states", "method": {"name": "r²SCAN, with Löwdin's projections of the states", "program": "our DFT code", "known_error": "In our tests on 61 crystals, our DFT code and VASP agreed within 0.05 eV on a centre and 1 point on a share nine times in ten, but another choice of orbitals often changes a share by 10 to 60% of itself, and typically moves a centre by 0.1 eV, or by 0.3 for an early metal's d and 0.7 for a metal's p."}, "notes": ["Our DFT code projects the states on free atoms' orbitals, made orthogonal by Löwdin's method, and our own script averages over energy, so counts and shares are approximate.", "A shell's centre is the mean energy of the middle 80% of its filled states, over all its element's atoms, and its marks are the means around their 10% and 90% points. Its count includes its share of the bonds, so a formally empty shell has one too.", "Energies are from the Fermi level, and states are counted down to −12 eV, or −17 for Y 4d. A shell may have gaps between its marks, so its centre is a mean and needn't be a level. Weight in a distant band can pull a mark far out, and the centre too.", "Densities of states are of both spins, and are converged to about 5%, except beside narrow peaks and in dips. Those at the Fermi level are averaged over about 0.1 eV, so beside a steep edge they take in its tail.", "The rest of the states lies in shells that aren't named, such as most elements' outer s, or in no orbital, as between the atoms. Most metals' empty p shells aren't projected on, so their neighbours' counts and shares take in part of that weight.", "The d shell of Y is wide enough to take in part of the neighbours' states, so its weight in the filled states and at the Fermi level can be too high.", "These states are calculated without spin–orbit coupling, which would split Pt 5d."], "values": {"filled_shells": {"Y 4d": {"electrons_per_atom": 2.3, "centre_eV": -3.32, "lower_mark_eV": -5.7, "upper_mark_eV": -0.5}, "Pt 5d": {"electrons_per_atom": 9.0, "centre_eV": -3.16, "lower_mark_eV": -5.3, "upper_mark_eV": -1.1}}, "states_at_the_fermi_level_per_eV_per_atom": 0.85, "mean_states_per_eV_per_atom_in_ranges_from_the_fermi_level": {"−1.5 to 0 eV": 0.86, "−0.3 to 0 eV": 0.82, "0 to 0.3 eV": 0.7, "0 to 1.5 eV": 0.26}, "shares_at_the_fermi_level_percent": {"Pt 5d": 81, "Y 4d": 5, "the rest": 14}, "states_at_the_fermi_level_per_eV_per_atom_of_its_element": {"Y 4d": 0.34, "Pt 5d": 0.91}}, "structure": {"cell": {"a": 4.027, "c": 7.983}, "sites": [["Y", "1a", 0, 0, 0], ["Mg", "1b", 0, 0, 0.5], ["Pt", "1c", 0.5, 0.5, 0], ["Pt", "1d", 0.5, 0.5, 0.5], ["Pt", "4i", 0, 0.5, 0.2627]], "relaxed_in": "r²SCAN", "starting_structure": "a calculated one from the Alexandria database"}, "ground_state": {"method": "r²SCAN", "program": "our DFT code", "energy_above_hull_meV_per_atom": 8, "magnetic_order": "none"}, "notes_on_the_results": {"notes": ["Within 1.5 eV of the Fermi level the density of states, per eV and atom and averaged over about 0.1 eV, is highest (1.31) at the lower end of that range. Within 1.5 eV of the Fermi level it is lowest (0.082) at +1.35 eV."]}, "run_times": {"this_property": ["Our DFT code, r²SCAN single point with density of states (8 atoms, 405 k-points, 2,304-point k-mesh for the density of states): 16 s on 16 vCPUs (AMD EPYC)."]}}